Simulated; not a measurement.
{"formula": "CsVH2Br8", "space_group": "P-1", "property": "refractive index and optical absorption", "method": {"name": "r²SCAN+rVV10 by independent particles, moved to HSE06's gap, without excitons, local fields, phonons or spin–orbit coupling", "program": "dft", "known_error": "In our tests on 54 crystals with direct gaps over 1.2 eV, it missed the refractive index measured below the gap by 3% on average, while Abbe numbers were about a quarter too high, and absorption near the edge was often only half the measured."}, "notes": ["The onsets share the error of HSE06's gap. We have no test on such crystals, and in our tests on other compounds of early transition metals HSE06 was usually wider than the measured gap, mostly an edge of absorption, by 0.4 to 1.0 eV."], "caution": "Some of these results are doubtful; see the notes after them.", "values": {"refractive_index_at_long_wavelengths": 2.49, "electronic_permittivity": 6.21, "refractive_index_at_589_nm": 2.46, "refractive_index_at_589_nm_by_polarisation": {"at 37° from a": 2.23, "at 46° from b": 2.38, "nearly perpendicular to the ab plane": 2.77}, "birefringence_at_long_wavelengths": 0.242, "birefringence_at_589_nm": 0.536, "abbe_number": null, "onset_of_direct_absorption_at_1_per_μm_eV": 1.37, "onset_above_band_gap_eV": 0.03, "onset_of_direct_absorption_at_10_per_μm_eV": 1.45, "direct_absorption_at_589_nm_per_μm": 29, "efficiency_of_an_ideal_solar_cell_0.5_μm_thick_by_direct_absorption_percent": 32.5}, "structure": {"cell": {"a": 6.55, "b": 6.414, "c": 9.118, "alpha": 88.81, "beta": 118.41, "gamma": 81.31}, "sites": [["Cs", "1a", 0, 0, 0], ["V", "1b", 0, 0, 0.5], ["H", "2i", 0.5329, 0.6289, 0.7103], ["Br", "2i", 0.0042, 0.3066, 0.3453], ["Br", "2i", 0.2993, 0.1072, 0.7559], ["Br", "2i", 0.312, 0.7905, 0.4546], ["Br", "2i", 0.6672, 0.5553, 0.8896]], "relaxed_in": "r²SCAN+rVV10", "starting_structure": "a calculated one from the Alexandria database"}, "ground_state": {"method": "r²SCAN+rVV10", "program": "dft", "energy_above_hull_meV_per_atom": 38, "magnetic_order": "none"}, "notes_on_the_results": {"notes": ["Every transition is moved up by 0.69 eV, which makes the least direct gap 1.37 eV, as in HSE06. The band gap in HSE06 is 1.34 eV, and without phonons nothing is absorbed between the two.", "The transition across r²SCAN+rVV10's least direct gap, at Γ, is weak: its Kane energy 2|p|²/m is 0.33 eV, as a mean over polarisations. That is summed over the 2 transitions within about 0.03 eV of the lowest. No transition at that point up to 3.0 eV higher has a mean Kane energy of 1 eV. But absorption is strong just above that gap, so the transition across the least direct gap doesn't describe the edge.", "Some polarisation reaches 1 per μm at 1.37 eV, and at 1.48 eV all of them do, a spread of 0.11 eV. The first polarisation lies at 40° from b and the last nearly perpendicular to the ab plane, 88° apart.", "Up to 8 eV, the mean ε₂, smoothed by 0.1 eV, has peaks of 7.0 at 1.7 eV, 3.1 at 4.0 eV, 3.8 at 5.9 eV and 2.3 at 7.2 eV.", "Light of 589 nm lies above the direct gap, so the index there is the real part of a complex one, which we haven't tested and which can change fast with the wavelength. The mean index doesn't rise from 656 nm to 486, where it is 2.42 and 1.56, so it has no Abbe number.", "Sunlight (AM1.5G) offers 35.0 mA/cm² above the band gap of 1.34 eV, of which a film 500 nm thick on a mirror, with no reflection at its front, absorbs 33.8. With only the radiative loss of a perfect absorber with that gap, a film's efficiency would be 32.5%. That is as uncertain as the absorption near the edge.", "The shift exceeds the gap that it corrects, so the strength of the absorption near the edge is uncertain.", "Spin–orbit coupling, which is left out, narrows the band gap by 0.08 eV, and may move the onsets by as much.", "The remaining notes are on the crystal's structure and ground state.", "The crystal's relaxation moved far from the starting structure.", "The crystal's strongest bonds, judged by their lengths, formed layers before its relaxation, and now form a three-dimensional network.", "At its size, the gap in r²SCAN+rVV10 is typically 20 to 40% too narrow, by our tests, and can be under half the real one."]}, "run_times": {"this_property": ["HSE06 single point with band energies (12 atoms, 48 k-points, bands at 9 k-points): 32 s on 32 vCPUs (Intel Xeon).", "r²SCAN+rVV10 single point with independent-particle optics (12 atoms, 120 k-points, 60-point k-mesh for the optics, 105 bands, k·p interpolation between the k-points): 39 s on 16 vCPUs (Intel Xeon).", "r²SCAN+rVV10 single point with independent-particle optics (12 atoms, 120 k-points, 1 k-point for the optics, 24 empty bands): 21 s on 16 vCPUs (Intel Xeon).", "Together these used 33 vCPU-minutes."]}}